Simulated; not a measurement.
{"film": "amorphous In–Zn oxide (In:Zn = 1:5)", "defect": "an oxygen vacancy", "method": "Plane-wave PAW DFT in VASP 6.6.1, with the potentials In_d, Ga_d_GW, Zn, O and H, at 450 eV, in a periodic amorphous cell of about 72 metal atoms, made self-consistent at the one k-point (¼, ¼, ¼). Each run begins with a rough one in PBEsol, which in a charged cell gives a BRMIX warning, as it starts from neutral atoms. Every run is a single point at a structure that r²SCAN relaxed in our DFT code, in a cell that a learned potential had quenched. A defect's structure is a minimum from a search about one site. It needn't be the lowest there, nor its charge the stable one. The cell has one defect for about 100 O, and a uniform background cancels any charge. Its O are matched to the perfect film's by the least movement, which also names any vacant site, and a distance from the defect is from the nearest of that site and its H. r²SCAN and LAK are meta-GGAs, and HSE06 is a screened hybrid. A hyperfine coupling, as ESR or ENDOR sees it, is between the cell's one unpaired electron and a nucleus, with the atoms at rest, scalar relativity and no spin–orbit coupling. It has an isotropic (Fermi contact) part and a dipolar one, and its principal values include both. The core's polarisation is included for O, and left out for the metals. The nuclear g-factors are 5.586 for ¹H, −0.758 for ¹⁷O, 1.231 for ¹¹⁵In, 1.344 for ⁶⁹Ga and 0.350 for ⁶⁷Zn, from PySCF's table. An atom's spin is that within its own sphere, so the atoms' spins add up to less than one, and H's small sphere holds only about 37% of a neutral H atom's. The spread is the share of the atoms over which the spin lies, by the participation ratio of their spins' sizes. The pattern's standard deviation is that in field of all the ESR lines together, resolved splittings included, from the couplings of all the cell's In, Ga and H, taken as those isotopes, over all directions, at a g of 2 and in a much greater field. It isn't one line's width, and where one nucleus gives most of it, ESR may see separate lines. In, Ga and Zn count as bonded to O within 2.65, 2.35 and 2.5 Å, and to H within 2.45, 2.2 and 2.25, and H to O within 1.3.", "film's_making": "The film is modelled by 6 cubic, periodic and stoichiometric cells of 150 atoms, with no surface and no hydrogen of their own. A learned potential cooled each from a melt, at 30 K/ps from 1,900 to 700 K, at no pressure. Most compositions were cooled more slowly, but those like this one then tend to crystallise. 2 more of this film's cells were dropped for beginning to crystallise. r²SCAN relaxed the cells to zero pressure, though a cube keeps a shear stress of about 1 GPa, and aged them: it put a vacancy (neutral, and +2) or a proton at each O, or a hydride beside each metal atom, relaxed, undid that and relaxed again, and kept any form that was over 0.04 eV lower with no O–O or metal–metal bond. A wider search can still find lower ones. A sputtered or ALD film isn't made so, and its structure may differ.", "known_errors": "Such a form is almost never the stable one, and many sites have none. Of about 2,100, 99% lay over the mean of the two neighbouring charges in HSE06, and a neutral H atom by 1.7 to 3.2 eV. In eight small radicals in r²SCAN, each element's largest principal values were on average within 3% of those of PySCF with all electrons. In another, whose spin lies in a p orbital of O, r²SCAN's isotropic part there was 50% too large, and HSE06's 4%. At a Zn with spin in its d shell, the core's term that is left out can exceed the isotropic coupling. In six defects' cells in r²SCAN, four k-points moved the largest isotropic coupling by at most 3%, though in three the gap closed, so a larger cell, which wasn't tried, might not hold the electron so. LAK's and HSE06's values are at r²SCAN's structure, and would differ at their own. No second code has repeated a film.", "lab_check": "Against the largest principal values at ten nuclei, of interstitial Zn in ZnSe, H in CaF₂, muonium in MgO and the radicals ZnH, GaO and InO, HSE06's median miss was 5%, with eight within 30%, which passes our bars of 15% and three quarters. r²SCAN's was 5%, and LAK's 6%. But the only Ga and In among them, in GaO and InO, were 46 and 68% too small in HSE06, 30 and 44% in r²SCAN, and 10 and 12% in LAK. We found no measured coupling of a vacancy, or in a film.", "series": "Hyperfine couplings: oxygen vacancies in amorphous In–Zn oxide (In:Zn = 1:5)", "cell": {"name": "cell 2, site 79", "atoms_with_no_defect": "In12 Zn60 O78", "side_Å": 12.24, "film's_density_g/cm³": 5.92}, "charge": "+1", "metals_about_the_vacant_site_in_the_perfect_film": "InZn4", "atoms_within_4_Å_of_the_defect_or_described_below,_by_their_numbers_in_this_cell,_xyz_in_Å": "the vacant site: 0.00 0.00 0.00; Zn 13: 1.81 0.57 -0.61; Zn 59: 0.36 -1.62 -1.15; Zn 38: -1.24 0.51 -1.50; In 2: 0.72 1.09 2.12; Zn 63: -0.96 -1.82 1.69; O 127: 1.52 2.18 0.50; O 94: 1.36 0.84 -2.36; O 141: -0.61 -2.79 0.09; O 109: 0.42 -0.86 2.76; O 116: -2.41 -0.58 1.60; O 120: -1.07 2.42 -1.74; O 84: -2.74 -0.66 -1.47; Zn 42: -2.68 1.31 1.40; O 80: -0.45 -1.65 -2.88; O 135: -1.07 2.12 2.39; O 125: 2.12 -2.38 -1.14; O 102: 3.38 0.10 0.31; Zn 70: 0.54 3.26 -0.89; Zn 27: -2.55 -2.55 -0.57; Zn 60: 3.27 -1.79 0.38; Zn 53: 0.59 -0.33 -3.73; In 8: -3.06 3.38 -1.82", "about_this_form": ["In r²SCAN this form's highest filled level lies over the conduction edge or within 0.6 eV of it, so in a larger cell the band may take its electrons."], "electrons": "one more than O²⁻, OH⁻, H⁻ and H₂ need", "spin's_spread": {"r²SCAN": 0.106, "LAK": 0.099, "HSE06": 0.087}, "atom_with_the_most_spin_in_its_sphere": {"r²SCAN": "O 94", "LAK": "O 94", "HSE06": "O 94"}, "nuclei,_which_are_any_H_and_the_atoms_with_the_most_spin_or_contact_density": [{"nucleus": "¹⁷O of atom 94", "neighbours_(and_how_many_O_each_metal_has)": "Zn at 1.82 Å (3 O), Zn at 1.96 Å (4 O), Zn at 1.99 Å (5 O)", "from_the_defect_Å": 2.85, "in_the_perfect_film": "Zn at 1.84 Å (4 O), Zn at 1.96 Å (4 O), Zn at 2.00 Å (5 O), In at 2.54 Å (5 O)", "moved_from_there_Å": 1.05, "spin_in_s,_p_and_d": {"r²SCAN": "0.005 0.086 0.000", "LAK": "0.005 0.088 0.000", "HSE06": "0.006 0.088 0.000"}, "isotropic_coupling_MHz": {"r²SCAN": -43.6, "LAK": -48.1, "HSE06": -45.7}, "principal_values_MHz": {"r²SCAN": [-27.0, -27.2, -76.6], "LAK": [-32.3, -32.5, -79.7], "HSE06": [-28.3, -28.7, -80.0]}}, {"nucleus": "⁶⁷Zn of atom 59", "neighbours": "O at 1.91, 1.92 and 1.95 Å; nearest metal Zn at 2.69 Å", "from_the_defect_Å": 2.02, "in_the_perfect_film": "O at 1.93, 1.94, 2.04 and 2.10 Å; nearest metal Zn at 2.79 Å", "moved_from_there_Å": 0.09, "spin_in_s,_p_and_d": {"r²SCAN": "0.024 0.033 0.009", "LAK": "0.026 0.038 0.006", "HSE06": "0.028 0.037 0.008"}, "isotropic_coupling_MHz": {"r²SCAN": 108, "LAK": 112, "HSE06": 120}, "principal_values_MHz": {"r²SCAN": [100, 101, 122], "LAK": [103, 105, 128], "HSE06": [111, 113, 135]}}, {"nucleus": "⁶⁷Zn of atom 38", "neighbours": "O at 1.90 and 1.93 Å; nearest metal Zn at 2.69 Å", "from_the_defect_Å": 2.02, "in_the_perfect_film": "O at 1.91, 1.95 and 1.97 Å; nearest metal Zn at 2.94 Å", "moved_from_there_Å": 0.46, "spin_in_s,_p_and_d": {"r²SCAN": "0.028 0.027 0.011", "LAK": "0.028 0.030 0.011", "HSE06": "0.031 0.029 0.010"}, "isotropic_coupling_MHz": {"r²SCAN": 129, "LAK": 123, "HSE06": 137}, "principal_values_MHz": {"r²SCAN": [121, 126, 138], "LAK": [115, 120, 135], "HSE06": [129, 134, 148]}}, {"nucleus": "¹⁷O of atom 127", "neighbours_(and_how_many_O_each_metal_has)": "Zn at 1.98 Å (3 O), Zn at 2.01 Å (4 O), In at 2.11 Å (4 O), Zn at 2.14 Å (5 O)", "from_the_defect_Å": 2.71, "in_the_perfect_film": "Zn at 1.94 Å (4 O), Zn at 2.00 Å (4 O), Zn at 2.09 Å (5 O), In at 2.17 Å (5 O)", "moved_from_there_Å": 0.19, "spin_in_s,_p_and_d": {"r²SCAN": "0.002 0.034 0.000", "LAK": "0.002 0.037 0.000", "HSE06": "0.003 0.035 0.000"}, "isotropic_coupling_MHz": {"r²SCAN": -20.2, "LAK": -20.8, "HSE06": -22.8}, "principal_values_MHz": {"r²SCAN": [-13.4, -13.5, -33.6], "LAK": [-13.9, -14.1, -34.3], "HSE06": [-15.4, -15.5, -37.6]}}, {"nucleus": "¹¹⁵In of atom 2", "neighbours": "O at 2.08, 2.09, 2.09 and 2.11 Å; nearest metal Zn at 2.99 Å", "from_the_defect_Å": 2.49, "in_the_perfect_film": "O at 2.11, 2.11, 2.12, 2.17 and 2.29 Å; nearest metal Zn at 2.87 Å", "moved_from_there_Å": 0.22, "spin_in_s,_p_and_d": {"r²SCAN": "0.004 0.002 0.003", "LAK": "0.002 0.001 0.003", "HSE06": "0.004 0.003 0.003"}, "isotropic_coupling_MHz": {"r²SCAN": 121, "LAK": 65, "HSE06": 109}, "principal_values_MHz": {"r²SCAN": [116, 116, 133], "LAK": [59, 60, 77], "HSE06": [102, 103, 123]}}, {"nucleus": "¹¹⁵In of atom 8", "neighbours": "O at 2.09, 2.13, 2.16, 2.18 and 2.21 Å; nearest metal Zn at 2.97 Å", "from_the_defect_Å": 4.91, "in_the_perfect_film": "O at 2.09, 2.13, 2.16, 2.21 and 2.22 Å; nearest metal Zn at 2.96 Å", "moved_from_there_Å": 0.04, "spin_in_s,_p_and_d": {"r²SCAN": "0.002 0.000 0.000", "LAK": "0.002 0.000 0.000", "HSE06": "0.002 0.000 0.000"}, "isotropic_coupling_MHz": {"r²SCAN": 64.1, "LAK": 44.0, "HSE06": 48.9}, "principal_values_MHz": {"r²SCAN": [63.3, 63.6, 65.4], "LAK": [43.2, 43.5, 45.4], "HSE06": [48.1, 48.3, 50.4]}}], "ESR_pattern's_standard_deviation_mT": {"whole": {"r²SCAN": 16.4, "LAK": 9.7, "HSE06": 13.7}, "without_the_nucleus_that_adds_most": {"r²SCAN": 10.7, "LAK": 7.0, "HSE06": 7.8}}, "run_times": ["r²SCAN single point with spin, and hyperfine couplings, in VASP (149 atoms): 2,113 s on 16 vCPUs (AMD EPYC).", "LAK single point with spin, and hyperfine couplings, in VASP (149 atoms): 1,707 s on 16 vCPUs (Intel Xeon).", "HSE06 single point with spin, and hyperfine couplings, in VASP (149 atoms): 3,377 s on 32 vCPUs (AMD EPYC)."]}